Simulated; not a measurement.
{"material": "amorphous SiO₂/largely crystalline HfO₂ with an oxide layer of 50% Al and 50% Ho, at 10.9×10¹⁴ cations/cm²", "family": "thinner and thicker dipole layers between amorphous silica and largely crystalline hafnia", "design": {"dopant": "Al", "codopant": "Ho", "share": 50, "cations": 12}, "added_cations_1e14_per_cm2": {"Al": 5.44, "Ho": 5.44}, "method": "Learned potentials made this structure. NEP89 quenched the two films, and PET-MAD relaxed them, and then, with every mass set to 25 u, melted the middle of the stack at 5000 K, held it at 3200 K for 4.5 ps, cooled it to 1400 K in 9 ps and then to 100 K, and relaxed it. r²SCAN in our DFT code at 500 eV (PAW, Γ point, dipole correction) then relaxed it for up to 12 steps, towards 0.12 eV/Å. Atoms tagged 0 stayed where the potentials put them, and those tagged 2 moved as one body. The undoped stacks' and crystalline oxides' values were calculated beforehand in our DFT code, with the same PAW files. A threshold shift is the vacuum step of a blank, which is the same stack with a layer of HfO₂, less this stack's. The learned potential is poor for open 4f shells, so it melted Y in place of Ho, and only the DFT relaxation tells the two apart. There Ho is trivalent, with its 4f electrons held in the core, so their levels are left out of the gap. The blank's layer has as many cations as this one. What HSE06 adds to the blank is taken from a blank with eight. No cell was tested for whether bonds still join the silica to the hafnia.", "check_against_measurements": "At this dose the method failed its check. With La, Al and Y, mean shifts from the blank were 0.37 V off, where predicting no shift gives 0.29, though the three came out in the measured order. From the stack with no layer, which wasn't the check's zero, they were 0.20 V off. The measured values were interpolated or scaled from other doses, and the other elements and quantities are unchecked at this one. Measured with Al alone, in other stacks: +40 mV for each 10¹⁴/cm² (Suarez-Segovia et al., IEEE Electron Device Letters), and +0.12 V for 0.56 nm of its oxide (Zheng et al., IEEE Transactions on Electron Devices, 2022). No measured shift was compared for Ho.", "limits": "There is no silicon channel, gate metal or fixed charge, and the layer was put at the interface by hand. The potentials have no explicit long-range electrostatics. PET-MAD's energies favour large dipoles more than r²SCAN's do, so it probably exaggerates differences between layers. The slab's free faces can set its gap. The melt's height is fixed by an assumed volume for each oxide, which the added thickness mostly repeats.", "note": "This is one small glass. Its step scatters from glass to glass by 0.6 to 1.2 V, depending on the layer, so only the mean of many is a prediction. A state's shares are as our DFT code divides it among the atoms, and another division would give other shares.", "caution": "Some of these results are doubtful; see the notes after them.", "zero_of_the_shifts": "The blank only adds HfO₂ to HfO₂, which should shift nothing, yet its vacuum step lies 0.41 ± 0.05 V from that of the stack with no layer, for an unknown cause. So the zero of these shifts is unsure by about that much, and those from the blank were mostly more negative than the measured ones. This layer's mean shift is negative from the blank and positive from the stack with no layer, so the calculation doesn't show which way it moves a threshold.", "threshold_shift_of_all_cells_V": {"mean": -0.282, "standard_error": 0.087, "cells": 128, "mean_from_the_stack_with_no_layer": 0.128}, "r2SCAN": {"vacuum_step_hafnia_less_silica_eV": -2.508, "slab_gap_eV": 3.534, "highest_filled_state_shares": {"Si": 0.03, "O": 0.96, "Hf": 0.0, "Al": 0.0, "Ho": 0.01}, "lowest_empty_state_shares": {"Si": 0.0, "O": 0.41, "Hf": 0.59, "Al": 0.0, "Ho": 0.0}, "threshold_shift_V": 0.788, "largest_force_left_eV_per_angstrom": 0.113, "dopants": {"Al": {"effective_coordination_number": 4.13, "oxygen_bond_angstrom": 1.789, "share_of_its_oxygens_on_Si": 0.27, "share_of_its_oxygens_on_Hf": 0.55}, "Ho": {"effective_coordination_number": 5.55, "oxygen_bond_angstrom": 2.276, "share_of_its_oxygens_on_Si": 0.34, "share_of_its_oxygens_on_Hf": 0.59}}, "Si_O_Si_bridges": 42, "oxygens_on_one_Si": 12, "O_O_bonds": 0}, "structure_from_the_learned_potentials": {"cell_angstrom": [10.5, 10.5, 30.0], "elements": "Si O O Si Si O O O O Si O O O Si O Si O Si O O O O Si O Si Si Si Si O O Si O O O Si Si Si Si O O O O Si O O O Si O O O O O O O O Si O O O O O O O O O Si O Si O Si O Si O O O Hf O O Hf O Hf Hf Hf O O Hf Hf O Hf O O O Hf O Hf O O O O O Hf Hf O O Hf O Hf O O O O O O Hf Hf O O Hf O O O O O Hf O Hf O O O Hf O Hf O O O Hf Hf O O Hf O O O O O O O Al O O O Al O Al Al Ho Ho O Ho O Ho Ho Al O O Ho Al O O O O O O O", "tags": "011110101110101011011100011100110011010010000101001111111101111000100001212211212121211222211211112122212211112111122122121122222212211212112121111111111111111111111111111111", "positions_angstrom": [[6.169, 8.598, 8.493], [8.546, 0.237, 13.093], [9.678, 2.946, 9.998], [10.199, 9.64, 10.408], [0.167, 5.986, 12.587], [3.147, 6.063, 6.734], [3.077, 7.776, 10.819], [7.966, 6.501, 5.99], [5.385, 8.477, 9.932], [7.434, 9.646, 13.351], [0.865, 5.852, 14.011], [3.481, 0.656, 8.153], [5.115, 4.331, 13.467], [1.668, 5.991, 7.424], [6.929, 9.089, 11.937], [1.436, 3.488, 6.125], [1.004, 8.996, 9.668], [10.097, 0.554, 12.972], [7.749, 8.847, 8.684], [7.122, 5.741, 14.263], [4.94, 1.359, 10.164], [7.752, 8.353, 14.29], [9.06, 3.06, 6.47], [9.16, 4.525, 7.115], [2.323, 1.757, 8.341], [9.572, 3.299, 11.602], [3.602, 4.132, 12.95], [1.616, 7.581, 10.172], [2.502, 4.258, 5.112], [5.231, 5.897, 5.334], [8.392, 7.534, 9.502], [0.045, 4.55, 11.866], [0.892, 1.212, 8.863], [1.892, 6.64, 8.904], [5.426, 8.666, 11.519], [8.342, 6.793, 14.36], [6.396, 6.218, 6.478], [4.717, 10.168, 13.997], [6.425, 4.864, 7.415], [9.197, 1.808, 7.504], [6.308, 10.408, 14.22], [5.918, 7.503, 7.333], [6.14, 3.351, 6.838], [2.119, 2.193, 6.789], [5.834, 2.175, 7.908], [2.937, 2.846, 9.408], [3.899, 4.96, 5.761], [4.518, 9.748, 12.423], [10.445, 3.09, 5.53], [4.702, 3.563, 6.089], [2.662, 7.881, 13.354], [3.388, 2.771, 12.047], [0.798, 6.91, 11.411], [10.321, 2.117, 12.557], [5.066, 7.204, 12.226], [4.151, 2.773, 10.524], [5.134, 4.019, 10.6], [9.335, 0.353, 9.753], [7.493, 2.953, 5.956], [4.29, 9.111, 15.147], [7.42, 6.521, 10.262], [9.272, 8.341, 10.597], [8.074, 3.595, 11.996], [9.209, 6.753, 8.322], [0.376, 6.528, 6.503], [5.028, 0.92, 8.572], [9.187, 6.576, 13.006], [9.854, 1.72, 8.986], [5.696, 10.062, 8.072], [9.309, 6.097, 6.873], [1.32, 4.409, 7.485], [3.395, 7.044, 12.222], [7.445, 10.09, 23.071], [9.231, 8.825, 21.16], [2.191, 2.354, 24.836], [5.695, 3.726, 23.361], [3.785, 6.136, 14.962], [1.026, 10.293, 17.044], [3.947, 6.31, 24.464], [0.658, 8.462, 19.171], [2.195, 3.724, 23.363], [5.208, 6.531, 18.319], [9.194, 8.976, 23.363], [9.212, 1.069, 20.943], [5.698, 5.164, 24.887], [7.282, 1.858, 20.8], [0.236, 7.116, 20.733], [7.444, 7.564, 22.879], [0.447, 6.311, 24.464], [0.442, 7.563, 22.879], [9.195, 7.606, 24.837], [3.46, 7.667, 19.067], [9.557, 10.171, 19.435], [5.697, 10.414, 24.886], [1.94, 1.28, 18.056], [4.356, 5.353, 19.99], [5.603, 0.834, 17.287], [9.29, 3.634, 21.042], [2.192, 7.604, 24.839], [8.885, 6.303, 20.932], [2.194, 8.975, 23.365], [7.447, 6.311, 24.463], [3.94, 7.563, 22.88], [7.36, 0.194, 19.449], [0.445, 1.062, 24.461], [0.445, 10.089, 23.073], [0.366, 2.315, 20.75], [6.225, 6.62, 16.575], [2.164, 3.289, 21.244], [9.014, 7.002, 15.845], [0.441, 2.313, 22.877], [5.291, 1.066, 20.638], [5.646, 8.32, 21.036], [8.585, 4.784, 19.446], [7.543, 7.778, 20.454], [9.195, 10.414, 24.887], [3.938, 2.313, 22.878], [5.481, 5.103, 15.41], [0.447, 4.84, 23.074], [2.196, 10.413, 24.887], [5.864, 3.496, 21.324], [5.692, 2.356, 24.832], [3.441, 2.644, 18.971], [3.661, 6.956, 20.969], [2.198, 5.163, 24.888], [3.945, 1.062, 24.462], [9.192, 2.356, 24.833], [3.945, 4.839, 23.073], [5.693, 7.605, 24.835], [9.195, 3.727, 23.361], [10.432, 5.805, 19.027], [7.446, 1.062, 24.46], [3.944, 10.089, 23.073], [1.899, 7.314, 16.085], [3.29, 10.356, 18.803], [5.694, 8.977, 23.362], [4.138, 2.739, 20.79], [7.44, 2.315, 22.876], [7.37, 3.041, 19.242], [5.351, 10.305, 18.975], [9.196, 5.164, 24.887], [2.291, 8.647, 21.222], [7.446, 4.842, 23.071], [8.444, 0.062, 16.155], [1.035, 0.557, 19.905], [4.107, 1.112, 14.465], [5.894, 8.548, 18.284], [3.161, 7.819, 14.996], [5.87, 3.152, 16.025], [4.195, 5.152, 17.331], [8.925, 4.048, 17.516], [10.148, 0.555, 16.219], [2.641, 3.922, 14.295], [4.697, 1.831, 16.081], [2.303, 9.075, 19.504], [7.419, 8.628, 16.638], [1.947, 1.9, 14.527], [6.992, 6.108, 19.308], [6.603, 5.121, 11.732], [0.85, 3.049, 18.75], [2.507, 4.705, 18.771], [7.632, 2.012, 17.304], [0.074, 3.621, 17.187], [0.303, 0.345, 14.421], [0.292, 2.28, 16.083], [0.155, 7.169, 17.266], [2.054, 5.509, 15.232], [1.226, 4.892, 16.738], [0.269, 10.115, 11.865], [3.091, 5.454, 12.172], [1.909, 6.017, 20.813], [2.989, 1.999, 16.49], [8.61, 8.441, 18.598], [9.548, 1.15, 18.096]]}, "structure_after_r2SCAN": {"cell_angstrom": [10.5, 10.5, 30.0], "elements": "Si O O Si Si O O O O Si O O O Si O Si O Si O O O O Si O Si Si Si Si O O Si O O O Si Si Si Si O O O O Si O O O Si O O O O O O O O Si O O O O O O O O O Si O Si O Si O Si O O O Hf O O Hf O Hf Hf Hf O O Hf Hf O Hf O O O Hf O Hf O O O O O Hf Hf O O Hf O Hf O O O O O O Hf Hf O O Hf O O O O O Hf O Hf O O O Hf O Hf O O O Hf Hf O O Hf O O O O O O O Al O O O Al O Al Al Ho Ho O Ho O Ho Ho Al O O Ho Al O O O O O O O", "tags": "011110101110101011011100011100110011010010000101001111111101111000100001212211212121211222211211112122212211112111122122121122222212211212112121111111111111111111111111111111", "positions_angstrom": [[6.169, 8.598, 8.493], [8.679, 0.252, 12.96], [9.694, 2.964, 9.971], [10.236, 9.655, 10.336], [0.262, 5.996, 12.489], [3.147, 6.063, 6.734], [3.106, 7.869, 10.751], [7.966, 6.501, 5.99], [5.372, 8.428, 9.888], [7.554, 9.667, 13.176], [0.93, 5.912, 13.931], [3.481, 0.656, 8.153], [5.165, 4.382, 13.326], [1.668, 5.991, 7.424], [6.983, 9.164, 11.775], [1.436, 3.488, 6.125], [1.011, 9.019, 9.548], [10.238, 0.564, 12.877], [7.749, 8.847, 8.684], [7.193, 5.74, 14.081], [4.94, 1.356, 10.166], [7.891, 8.353, 14.067], [9.06, 3.06, 6.47], [9.16, 4.525, 7.115], [2.323, 1.757, 8.341], [9.678, 3.324, 11.57], [3.645, 4.214, 12.828], [1.65, 7.641, 10.111], [2.502, 4.258, 5.112], [5.231, 5.897, 5.334], [8.411, 7.548, 9.496], [0.198, 4.549, 11.784], [0.892, 1.212, 8.863], [1.892, 6.64, 8.904], [5.476, 8.686, 11.45], [8.42, 6.782, 14.188], [6.396, 6.218, 6.478], [4.834, 10.234, 13.859], [6.425, 4.864, 7.415], [9.197, 1.808, 7.504], [6.435, 10.341, 14.129], [5.918, 7.503, 7.333], [6.14, 3.351, 6.838], [2.119, 2.193, 6.789], [5.834, 2.175, 7.908], [2.95, 2.857, 9.388], [3.899, 4.96, 5.761], [4.59, 9.801, 12.31], [10.445, 3.09, 5.53], [4.702, 3.563, 6.089], [2.686, 7.985, 13.258], [3.361, 2.81, 12.007], [0.852, 6.97, 11.352], [10.455, 2.136, 12.492], [5.1, 7.258, 12.197], [4.162, 2.776, 10.495], [5.157, 4.008, 10.605], [9.324, 0.364, 9.749], [7.493, 2.953, 5.956], [4.291, 9.273, 15.041], [7.445, 6.546, 10.278], [9.312, 8.362, 10.574], [8.198, 3.624, 12.026], [9.209, 6.753, 8.322], [0.376, 6.528, 6.503], [5.028, 0.92, 8.572], [9.257, 6.52, 12.851], [9.854, 1.72, 8.986], [5.696, 10.062, 8.072], [9.309, 6.097, 6.873], [1.32, 4.409, 7.485], [3.427, 7.126, 12.147], [7.716, 10.186, 22.77], [9.514, 8.905, 20.812], [2.462, 2.45, 24.536], [5.967, 3.822, 23.06], [3.862, 6.244, 14.782], [0.983, 10.318, 17.093], [4.218, 6.405, 24.163], [0.933, 8.448, 18.943], [2.466, 3.82, 23.063], [5.401, 6.581, 18.036], [9.466, 9.072, 23.063], [9.473, 1.17, 20.63], [5.969, 5.26, 24.587], [7.53, 1.864, 20.535], [0.373, 7.173, 20.472], [7.715, 7.66, 22.579], [0.718, 6.407, 24.163], [0.713, 7.659, 22.579], [9.466, 7.701, 24.536], [3.736, 7.683, 18.799], [9.907, 10.254, 19.082], [5.968, 10.51, 24.586], [2.172, 1.346, 17.844], [4.519, 5.298, 19.768], [5.858, 0.862, 17.102], [9.542, 3.763, 20.784], [2.463, 7.7, 24.538], [8.995, 6.462, 20.562], [2.465, 9.071, 23.064], [7.718, 6.407, 24.162], [4.211, 7.659, 22.58], [7.582, -0.017, 19.452], [0.716, 1.157, 24.161], [0.716, 10.184, 22.773], [0.591, 2.409, 20.484], [6.254, 6.804, 16.268], [2.419, 3.43, 20.945], [9.069, 7.021, 15.67], [0.712, 2.408, 22.577], [5.505, 1.246, 20.282], [5.869, 8.498, 20.763], [8.739, 4.86, 19.199], [7.721, 8.052, 19.966], [9.466, 10.51, 24.586], [4.21, 2.408, 22.577], [5.535, 5.17, 15.221], [0.718, 4.936, 22.773], [2.467, 10.509, 24.587], [6.189, 3.605, 21.046], [5.964, 2.452, 24.532], [3.609, 2.73, 18.678], [3.879, 6.984, 20.715], [2.469, 5.259, 24.588], [4.217, 1.158, 24.161], [9.463, 2.452, 24.532], [4.216, 4.935, 22.773], [5.964, 7.701, 24.534], [9.466, 3.822, 23.061], [10.613, 5.831, 18.793], [7.717, 1.158, 24.159], [4.216, 10.184, 22.773], [2.012, 7.399, 15.991], [3.513, 10.365, 18.506], [5.966, 9.072, 23.062], [4.406, 3.002, 20.45], [7.712, 2.411, 22.576], [7.598, 3.032, 18.966], [5.568, 10.338, 18.809], [9.467, 5.26, 24.586], [2.634, 8.742, 20.939], [7.717, 4.937, 22.771], [8.591, 0.189, 15.887], [1.291, 0.656, 19.681], [4.343, 1.238, 14.22], [6.272, 8.571, 18.167], [3.231, 7.925, 14.88], [6.0, 3.214, 15.83], [4.37, 5.167, 17.105], [9.099, 4.134, 17.24], [10.286, 0.644, 16.06], [2.73, 4.0, 14.205], [4.903, 1.837, 15.886], [2.565, 9.072, 19.212], [7.598, 8.763, 16.354], [2.151, 1.94, 14.26], [7.173, 6.187, 18.969], [6.694, 5.086, 11.678], [1.041, 3.108, 18.513], [2.615, 4.802, 18.559], [7.8, 2.184, 16.954], [0.248, 3.673, 16.97], [0.493, 0.361, 14.304], [0.55, 2.309, 15.914], [0.221, 7.239, 17.07], [2.166, 5.586, 15.094], [1.398, 4.951, 16.585], [0.398, 10.136, 11.756], [3.115, 5.534, 12.069], [2.117, 6.122, 20.531], [3.179, 1.898, 16.228], [8.953, 8.548, 18.15], [9.587, 1.29, 17.872]]}, "notes_on_the_results": {"known_limit": "Where our DFT code holds a lanthanide's 4f shell in the core, it uses pslibrary's PAW files with an added f projector. That projector was set by agreement with VASP, so a repeat in VASP isn't wholly independent. "}, "run_times": ["melt and quench of 2 cells with the learned potential PET-MAD, 64 runs (174 atoms): 2,247 to 5,195 s each on 4 vCPUs (AMD EPYC, Intel Xeon).", "r²SCAN relaxation in our DFT code, 128 runs (174 atoms): 154 to 872 s each on 16 vCPUs (AMD EPYC, Intel Xeon).", "HSE06 single point in our DFT code, 4 runs (174 atoms): 819 to 1,365 s each on 16 vCPUs (AMD EPYC, Intel Xeon)."]}